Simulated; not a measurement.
{"formula": "NH4BAsO4F", "space_group": "Cc", "property": "piezoelectric response", "method": {"name": "r²SCAN+rVV10, from the Berry phases and stresses of strained cells, the Born charges and the vibrations at Γ, at 0 K, with the response to a field in r²SCAN", "program": "dft", "known_error": "In our tests of r²SCAN on three crystals like wurtzite, d₃₃ was 2 to 20% from the measured one, and a soft crystal's coefficients, or those whose electrons' and atoms' parts largely cancel, can be much further off."}, "notes": ["The H nuclei's zero-point motion is left out, and can change the response greatly where a hydrogen bond is short or a group of atoms turns easily.", "The coefficients are the independent ones of one domain, in Voigt's notation, with x along a and y in the plane of a and b. e is for a held strain, and d for a free crystal. Both change sign in the inverted crystal.", "The remaining notes are on the crystal's structure and ground state.", "The gap in r²SCAN+rVV10 is typically 20 to 30% too narrow, by our tests."], "values": {"largest_longitudinal_e_C_per_m2": 0.18, "largest_longitudinal_d_pC_per_N": 3.5, "largest_shear_d_pC_per_N": 4.2, "size_of_hydrostatic_d_pC_per_N": 3.5, "largest_longitudinal_g_mV_m_per_N": 85.8, "largest_thickness_coupling_k2_percent": 1.5, "largest_shear_thickness_coupling_k2_percent": 1.2, "largest_clamped_film_e31f_C_per_m2": 0.15, "largest_harvesting_figure_GPa": 0.46, "e_C_per_m2": {"e11": 0.03, "e12": 0.07, "e13": 0.05, "e15": -0.01, "e24": 0.01, "e26": 0.15, "e31": -0.09, "e32": -0.02, "e33": -0.18, "e35": -0.04}, "d_pC_per_N": {"d11": -0.1, "d12": 0.6, "d13": 0.8, "d15": -0.3, "d24": 0.4, "d26": 4.2, "d31": -0.5, "d32": 0.6, "d33": -3.5, "d35": -1.8}, "elastic_constants_GPa": {"C11": 71.6, "C12": 41.4, "C13": 21.8, "C22": 107, "C23": 19.7, "C33": 53.0, "C44": 23.9, "C55": 24.1, "C66": 35.5, "C15": 2.1, "C25": -1.3, "C35": -1.3, "C46": -1.0}}, "structure": {"cell": {"a": 4.404, "b": 8.079, "c": 12.468, "beta": 90.15}, "sites": [["N", "4a", 0, 0.1487, 0], ["H", "4a", 0.0365, 0.1545, 0.0807], ["H", "4a", 0.1773, 0.0856, -0.0357], ["H", "4a", 0.302, 0.4137, 0.4836], ["H", "4a", 0.487, 0.2334, 0.468], ["B", "4a", 0.1101, 0.16, 0.6948], ["As", "4a", 0.103, 0.4826, 0.7777], ["O", "4a", 0.2764, 0.3104, 0.7271], ["O", "4a", 0.3341, 0.0264, 0.6831], ["O", "4a", 0.3821, 0.3714, 0.2774], ["O", "4a", 0.4837, 0.0305, 0.4025], ["F", "4a", 0.4752, 0.3223, 0.0936]], "relaxed_in": "r²SCAN+rVV10", "starting_structure": "a measured one from the Crystallography Open Database"}, "ground_state": {"method": "r²SCAN+rVV10", "program": "dft", "energy_above_hull_meV_per_atom": 20, "magnetic_order": "none"}, "notes_on_the_results": {"notes": ["The longitudinal e is largest in size along (x, y, z) = (0.09, 0.00, 1.00), at −0.18 C/m². Of that, +0.11 comes from the electrons with the atoms held, and −0.29 from the atoms' shifts, to which the vibration at 236 cm⁻¹ (51% N, 19% O, 14% H and 12% F, by kinetic energy) gives −0.36.", "A plate's most nearly longitudinal thickness vibration has a coupling k² of up to 1.5%, with the plate's normal along (x, y, z) = (0.11, 0.00, 0.99). Along it, the static permittivity with the cell held is 4.6, and the stiffness against stretching is 53 GPa. A shear thickness vibration's k² is up to 1.2%, with the normal along b. Its motion is along (x, y, z) = (1.00, 0.00, −0.08), with an e of 0.15 C/m² in size and a stiffness at zero field of 35.6 GPa. The static permittivity along that normal is 5.8.", "In a film that its substrate holds in the plane, the transverse coefficient e₃₁,f, which is the charge on its faces for a stretch in the plane, is up to 0.15 C/m² in size, with the film's normal along (x, y, z) = (0.10, 0.74, 0.66). With that normal, e₃₁,f is −0.15 C/m² for a stretch along (x, y, z) = (0.66, −0.55, 0.52), against +0.01 for one across that. Of the −0.15, +0.16 comes from the electrons with the atoms held, and −0.31 from the atoms' shifts. The harvesting figure e₃₁,f²/ε is up to 0.46 GPa, with the normal along (x, y, z) = (0.06, 0.72, 0.69), where the film's relative permittivity is 5.2.", "In size, the largest longitudinal d is 3.5 pC/N, along (x, y, z) = (0.11, 0.00, 0.99). The largest voltage coefficient g of a plate with electrodes on its faces, which is d over the free crystal's permittivity, both along its normal, is 85.8 mV m/N, along (x, y, z) = (0.12, 0.00, 0.99). The largest shear coefficient of any cut is 4.2 pC/N in size, with the field along b, and the shear in a plane that contains the field. The hydrostatic coefficient, which is the polarisation that an equal pressure on all sides gives, is 3.5 pC/N in size."]}, "run_times": {"this_property": ["r²SCAN+rVV10 finite-difference Γ-point phonons with their ground state (24 atoms, 50 k-points): 3.6 min on 16 vCPUs (AMD EPYC).", "r²SCAN DFPT permittivity and Born charges with their ground state (24 atoms, 50 k-points, further k-points of its own for the field's response): 15 s on 16 vCPUs (AMD EPYC).", "r²SCAN+rVV10 single point with Berry-phase polarisation, 9 runs (24 atoms, 72 k-points): 5 to 15 s each on 16 vCPUs, summing to 81 s.", "Together these used 84 vCPU-minutes."]}}